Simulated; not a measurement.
{"formula": "Y7FeBr12", "space_group": "P-1", "property": "relaxed structure and formation energy", "method": {"name": "r²SCAN+rVV10", "program": "dft"}, "notes": ["A learned potential took the relaxation's first steps, and DFT finished it. No distortion of lower symmetry was looked for, except any that an order of spins or orbitals brings, so the crystal may be unstable against one.", "The hull is built from a list of measured and predicted phases of these elements, in the same method. Most of those were relaxed by a learned potential and then loosely by DFT, which in a few left the potential's cell as it was.", "In our tests the cohesive energies of 22 transition metals missed by 0.4 eV per atom on average, and a compound carries its elements' errors in proportion.", "A label such as Y1 counts that element's sites, in the structure's order.", "Without a U, the gap in r²SCAN+rVV10 of a compound with moments on an open d shell can be several times too narrow.", "r²SCAN+rVV10 can choose the wrong magnetic order, or give one to a crystal that really has none."], "caution": "Some of these results are doubtful; see the notes after them.", "structure": {"cell": {"a": 8.985, "b": 9.02, "c": 15.703, "alpha": 94.15, "beta": 94.15, "gamma": 107.16}, "sites": [["Y", "2i", 0.0246, 0.7378, 0.0513], ["Y", "2i", 0.0556, 0.1261, 0.1518], ["Y", "2i", 0.2055, 0.4126, 0.5133], ["Y", "2i", 0.2548, 0.2559, 0.745], ["Y", "2i", 0.2974, 0.0887, 0.988], ["Y", "2i", 0.449, 0.373, 0.3457], ["Y", "2i", 0.4747, 0.7614, 0.4487], ["Fe", "1a", 0, 0, 0], ["Fe", "1h", 0.5, 0.5, 0.5], ["Br", "2i", 0.0415, 0.4347, 0.1154], ["Br", "2i", 0.0686, 0.8433, 0.2364], ["Br", "2i", 0.113, 0.266, 0.3393], ["Br", "2i", 0.1411, 0.6911, 0.4625], ["Br", "2i", 0.1877, 0.1057, 0.5777], ["Br", "2i", 0.2216, 0.5382, 0.6957], ["Br", "2i", 0.2729, 0.9724, 0.8039], ["Br", "2i", 0.3101, 0.3888, 0.9164], ["Br", "2i", 0.3575, 0.8056, 0.035], ["Br", "2i", 0.3933, 0.2335, 0.1616], ["Br", "2i", 0.4201, 0.654, 0.263], ["Br", "2i", 0.4596, 0.0644, 0.3846]], "relaxed_in": "r²SCAN+rVV10", "before_relaxation": {"source": "a guess, made by putting other elements into another crystal's structure, and relaxing or resizing it with learned potentials", "space_group": "R-3", "cell": {"a": 14.6, "c": 10.255}, "sites": [["Y", "3a", 0, 0, 0], ["Y", "18f", 0.0422, 0.1632, 0.3581], ["Fe", "3b", 0, 0, 0.5], ["Br", "18f", 0.0187, 0.5866, 0.1567], ["Br", "18f", 0.0458, 0.1726, 0.8398]]}}, "values": {"formation_energy_eV_per_atom": -1.759, "energy_above_hull_meV_per_atom": 0, "cohesive_energy_eV_per_atom": 4.41, "band_gap_eV": 0.17, "gap_is_direct": false, "least_direct_gap_eV": 0.21, "density_g_per_cm3": 4.5, "volume_Å3_per_atom": 30.17, "magnetic_order": "ferrimagnetic", "kind_of_order_is_decided_in_this_method": false, "net_moment_μB_per_formula_unit": 1.0, "dimensions_of_bonding": 3, "is_polar": false, "nearest_neighbours_Å": {"Y–Fe": 2.51, "Y–Br": 2.81}, "neighbours": {"Y1, Y2, Y3, Y5, Y6 and Y7": "1 Fe at 2.51 to 2.62 Å, 5 Br at 2.87 to 3.06 Å and 4 Y at 3.54 to 3.71 Å", "Y4": "6 Br (4 at 2.81, 1 at 2.82 and 1 at 2.83 Å) [YBr₆ octahedron, angles 88 to 94°]", "Fe1 and Fe2": "6 Y at 2.51 to 2.62 Å [octahedron]", "Br1, Br2, Br4, Br5, Br7, Br8, Br9, Br10, Br11 and Br12": "3 Y at 2.81 to 3.04 Å", "Br3": "3 Y (1 at 2.88, 1 at 2.90 and 1 at 3.06 Å)", "Br6": "3 Y (1 at 2.81, 1 at 2.96 and 1 at 2.98 Å)"}, "lowest_mixture_of_other_formulas": [{"formula": "Y6FeBr10", "space_group": "P-1", "share_of_atoms": 0.85, "formation_energy_eV_per_atom": -1.727, "structure_is_by_analogy": true}, {"formula": "YBr2", "space_group": "P6_3/mmc", "share_of_atoms": 0.15, "formation_energy_eV_per_atom": -1.941, "structure_is_by_analogy": true}], "energy_above_that_mixture_meV_per_atom": 0}, "notes_on_the_results": {"notes": ["The crystal's relaxation began in space group R-3 with 20 atoms in the primitive cell, and didn't keep that symmetry.", "Through its 5 to 6 Br, each Y shares edges with 2 to 6 Y, and corners with 0 to 6 Y (Y–Br–Y 75 to 174°). That count leaves out Fe.", "The formation energy is relative to hcp Y (ferromagnetic in r²SCAN+rVV10, unlike the real metal; the moments lower that metal by about 40 meV per Y atom), ferromagnetic bcc Fe and solid Br₂.", "Another structure of this formula, one built by analogy with a form of Y₇FeI₁₂, in space group R-3, is level with the crystal, and has nearly the same volume.", "The magnetic order is undecided, since an order that lay near or below parallel spins in rougher runs has no final run on this structure.", "The band gap is indirect, from the zone-boundary point k = (0, 0.5, 0) to the zone-boundary point k = (−0.5, 0.5, 0.5). Both edges of the gap belong to the minority spin. The least direct gap within one spin lies at the zone-boundary point k = (0, 0.5, 0). Here k is in the reciprocal axes of the conventional cell."], "on_the_method": {"known_error": "On compounds with a large volume per atom in our tests, it missed measured formation enthalpies by 0.06 eV per atom and volumes by 1.7% on average. Its competing phases and elements may have used any of our builds. Put on one zero, their energies agreed within 0.13 meV per atom in nine of ten, but about one magnetic run in fifty ended in another state."}}, "run_times": {"relaxation_and_ground_state": ["The learned potential PET-OMat, first guess at the structure, which DFT may not use (20 atoms): 8 s on 4 vCPUs (AMD EPYC).", "r²SCAN+rVV10 single point, 20 runs (spin-polarised): from 6 s (20 atoms, 3×3×3 k-mesh, light settings) to 4.7 min (80 atoms, 16 k-points, light settings) on 16 vCPUs, summing to 21 min.", "r²SCAN+rVV10 single point (20 atoms, 28 k-points, light settings): 26 s on 4 vCPUs (Intel Xeon).", "r²SCAN+rVV10 relaxation, 11 runs (spin-polarised): from 17 s (20 atoms, 3×3×3 k-mesh, 7 steps) to 27 min (40 atoms, 18 k-points, 26 steps) on 16 vCPUs, summing to 46 min.", "r²SCAN+rVV10 single point with band energies, 4 runs (40 atoms, 108 k-points, spin-polarised): from 1.9 min (bands at 15 k-points) to 5.7 min (bands at 89 k-points) on 16 vCPUs, summing to 15 min.", "Together these used 22 vCPU-hours."]}}